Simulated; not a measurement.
{"fragment": "SiHCl2", "formula": "SiHCl2", "covered_by": "CH2CHCH2*, 6 in the cell, or 3.8 a nm²", "face": "PtSi(011)", "about": "Part of a network of reactions for the thermal atomic layer deposition of PtSi on itself. The slab was cut from the crystal at rev-vdW-DF2's lattice (a = 5.657, b = 3.626, c = 5.967 Å), and is 8.2 Å thick, with its lowest 50% of atoms held and Si outermost. In rev-vdW-DF2 it had the lowest surface energy of 37 endings of 9 low-index faces that aren't polar, each in its smallest cell, at chemical potentials midway between those of the film's equilibria with its two neighbouring solids. In rev-vdW-DF2's tests of this slab with Cl, CO and an adatom, a finer k-mesh than the energies' moved an energy of adsorption by up to 0.02 eV (1.4%), and more held layers by 0.11 eV (9.7%), where the percentages are of those energies' mean size.", "method": "Plane-wave PAW DFT in our DFT code. rev-vdW-DF2 made the structures and vibrations, from starts that learned potentials proposed, and r²SCAN+rVV10, optB88-vdW and RPBE are single points on those structures. optB88-vdW is close kin to rev-vdW-DF2, so their agreement shows little. RPBE has no dispersion, so it binds large fragments too weakly, to the slab and to each other. A star marks what is adsorbed. Energies are electronic, with no zero-point energy unless they say so. PET-MAD ran with D3 dispersion. The slab is Pt48Si48, with its lowest 48 atoms held, in a cell of 1.58 nm² by 25 Å, with a dipole correction. Its k-mesh is 2×2 shifted for structures and 2×2 shifted for energies, which are extrapolated from a Gaussian smearing of 0.2 eV. Each energy had a search for lower electronic states. rev-vdW-DF2's also tested for a magnet, and the other methods have spin only where it found one. In a bond or a structure the slab's atoms are marked (s) and the layer's (l), and z is from the slab's highest atom under the layer alone. Atoms count as bonded within 1.22 times the sum of their covalent radii plus 0.1 Å, and hollows of different stacking aren't told apart. Wavenumbers are with the slab held still, so by the reduced mass the stretch of a bond to one of its atoms is too low, by up to about half where that atom is much the lighter. The layer is held still too, so the stretch of a heavy atom's bond to one of its light atoms can be several times too low. The layer's copies are spectators, and whatever the equation names is added to them. Every structure has that same count, which stay whole on the slab but are arranged anew, and its energy is taken against the layer alone, as its own search arranged it, which needn't be the lowest way. What is added can squeeze the spectators into the rest of a small cell, which can cost more than on a wide face at this coverage. Only a metal atom that is added, bare or in a complex, may bond to spectators, and not if one of its ligands is their like. Any other bond to one counts as another species, and so as another step. Whether such a layer would form, or last at a process's temperature, isn't tested here.", "the_layer_alone_in_rev-vdW-DF2": {"copies_by_their_bonds": {"C to 1 Si": 4, "C to 1 Pt; C to 1 Si (×2)": 2}}, "known_errors": ["Against 9 binding energies of H, O and small molecules on Ru, Rh and Ir, derived from measurements, the mean absolute error was 0.33 eV (29% of the mean size) in rev-vdW-DF2, 0.49 (43%) in r²SCAN+rVV10, 0.33 (29%) in optB88-vdW and 0.29 (25%) in RPBE. In rev-vdW-DF2, all of them were too strong. RPBE's error is mostly that of NH₃ and two alkanes, which it binds too weakly or not at all. In rev-vdW-DF2, 7 differences between them of over 0.2 eV (0.61 on average) were 25% off, and 100% had the right sign. So rev-vdW-DF2 missed our pass mark (0.2 eV and 25%, with differences under 50% off and 85% right in sign). Trends between faces are barely tested. No measured case had a halogen, a precursor or a large ligand, or was on Mo or a compound.", "That check is of clean faces. Among spectators only two values were checked, water's binding among O on Ru and CO's barrier to burning among O on Rh (with 0.44 of a layer, against the measured 0.5), and the mean absolute error was 0.18 eV (20% of the mean size) in rev-vdW-DF2, 0.33 (37%) in r²SCAN+rVV10, 0.18 (21%) in optB88-vdW and 0.27 (30%) in RPBE. These are too few for a pass.", "A lower arrangement may exist. A fragment that is no step's reactant has seldom had such a start.", "Of 161 random states and tops on covered faces, a search twice as long from another seed found one lower by over 0.1 eV for 29 (18%), by 1.12 eV at most, and only a higher one for 25. It found one for 1 of the 2 that had none.", "In 14 random cases with no spin in the narrower cells, VASP's r²SCAN+rVV10 gave the saddles' heights over their two ends within 0.008 eV of this program's on average (1.0% of their mean size), and 0.04 eV at worst."], "search": "The learned potential PET-MAD relaxed 64 starts, and then 48 changes to the lowest. Some were set aside, as it bonded to a spectator (10 starts); it broke up (2 starts). Another learned potential relaxed the lowest again. DFT relaxed 5 of the proposed structures.", "reaction": "2 HCl(g) + SiH4(g) → SiHCl2* + 2.5 H2(g)", "its_energy_eV": {"covered": {"rev-vdW-DF2": -2.32, "r²SCAN+rVV10": -2.44, "optB88-vdW": -2.62, "RPBE": -1.32, "range": "1.30 eV, 60% of their mean size (0.30 eV without RPBE)", "signs": "agree"}, "clean": {"rev-vdW-DF2": -2.63, "r²SCAN+rVV10": -2.85, "optB88-vdW": -2.72, "RPBE": -1.92}}, "rise_from_the_clean_face_eV": {"rev-vdW-DF2": 0.31, "r²SCAN+rVV10": 0.41, "optB88-vdW": 0.11, "RPBE": 0.6, "range": "0.49 eV, 137% of their mean size (0.30 eV without RPBE)", "signs": "agree"}, "in_rev-vdW-DF2": {"bonded": "Si to 1 Si", "bonded_on_the_clean_face": "Si to 1 Si", "bonds_to_the_slab_Å": {"Si2–Si(s)": [2.35]}, "own_bonds_Å": {"Cl1–Si2": 2.08, "Si2–H3": 1.49, "Si2–Cl4": 2.09}, "bader_charge_e": -0.23, "bader_charges_e": {"Cl1": -0.74, "Si2": 1.88, "H3": -0.63, "Cl4": -0.74}, "work_function_eV": {"the_layer_alone": 4.15, "with_it": 4.51}, "wavenumbers_cm-1": "46 62 67 100 105 194 284 479 517 708 770 2131", "to_the_nearest_spectators_Å": ["Cl4–H(l) 2.77", "Si2–H(l) 2.83", "Si2–H(l) 2.88"], "structure_Å": "Cl1 0.00 0.00 2.99; Si2 -0.31 1.92 2.26; H3 0.89 2.70 2.66; Cl4 -1.91 2.74 3.33; Si(s) -0.78 2.00 -0.05; H(l) -3.09 0.47 2.27; H(l) -0.13 4.74 2.31; H(l) 2.41 1.17 1.69"}, "run_times": ["a search for a fragment's layers with the learned potential PET-MAD (208 atoms): 12,442 s on 16 vCPUs (AMD EPYC).", "anneals by molecular dynamics, and relaxations with a learned potential, and not DFT (144 atoms): 141 s on one shared H100.", "relaxations with a learned potential, and not DFT, 2 runs (144 to 148 atoms): 2 s each on one shared H100.", "rev-vdW-DF2 relaxation of a slab in our DFT code, 9 runs (144 to 148 atoms): 252 to 1,035 s each on 16 vCPUs (AMD EPYC, Intel Xeon).", "rev-vdW-DF2 single point on a slab in our DFT code, with a search for lower electronic states, 4 runs (144 to 148 atoms): 60 to 1,497 s each on 16 vCPUs (AMD EPYC, Intel Xeon).", "a search for a fragment's poses with the learned potential PET-MAD (100 atoms): 444 s on 16 vCPUs (AMD EPYC).", "a search for a fragment's poses among spectators with the learned potential PET-MAD (148 atoms): 952 s on 16 vCPUs (AMD EPYC).", "r²SCAN+rVV10 single point on a slab in our DFT code, with a search for lower electronic states, 2 runs (144 to 148 atoms): 272 to 285 s each on 16 vCPUs (AMD EPYC, Intel Xeon).", "optB88-vdW single point on a slab in our DFT code, with a search for lower electronic states, 2 runs (144 to 148 atoms): 73 to 131 s each on 16 vCPUs (AMD EPYC, Intel Xeon).", "RPBE single point on a slab in our DFT code, with a search for lower electronic states, 2 runs (144 to 148 atoms): 58 to 108 s each on 16 vCPUs (AMD EPYC, Intel Xeon).", "rev-vdW-DF2 force constants of an adsorbate by finite differences in our DFT code (148 atoms): 1,644 s on 16 vCPUs (Intel Xeon)."]}